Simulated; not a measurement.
{"formula": "LuAgSe2", "space_group": "P2_12_12_1", "property": "refractive index and optical absorption", "method": {"name": "r²SCAN by independent particles, moved to HSE06's gap, without excitons, local fields, phonons or spin–orbit coupling", "program": "dft", "known_error": "In our tests on 54 crystals with direct gaps over 1.2 eV, it missed the refractive index measured below the gap by 3% on average, while Abbe numbers were about a quarter too high, and absorption near the edge was often only half the measured."}, "notes": ["The onsets share the error of HSE06's gap. In our tests on 80 compounds of Cu or Ag, HSE06 missed the measured gap by 0.35 eV on average, and was usually too narrow.", "The remaining notes are on the crystal's structure and ground state.", "r²SCAN puts Cu's and Ag's filled d levels too high, so such a compound's gap is typically 0.6 to 1.1 eV too narrow, and can close."], "caution": "Some of these results are doubtful; see the notes after them.", "structure": {"cell": {"a": 4.143, "b": 6.815, "c": 13.558}, "sites": [["Ag", "4a", 0.013, 0.2081, 0.377], ["Lu", "4a", 0.2283, 0.7109, 0.3711], ["Se", "4a", 0.2274, 0.585, 0.7261], ["Se", "4a", 0.2323, 0.9827, 0.528]], "relaxed_in": "r²SCAN", "starting_structure": "a calculated one from the Materials Project"}, "values": {"refractive_index_at_long_wavelengths": 2.72, "electronic_permittivity": 7.39, "refractive_index_at_589_nm": 2.98, "refractive_index_at_589_nm_by_polarisation": {"along a": 2.92, "along b": 3.03, "along c": 2.99}, "birefringence_at_long_wavelengths": 0.096, "birefringence_at_589_nm": 0.107, "abbe_number": null, "onset_of_direct_absorption_at_1_per_μm_eV": 2.71, "onset_above_band_gap_eV": 0.63, "onset_of_direct_absorption_at_10_per_μm_eV": 3.13, "direct_absorption_at_589_nm_per_μm": 0.015, "efficiency_of_an_ideal_solar_cell_0.5_μm_thick_by_direct_absorption_percent": 8.7}, "ground_state": {"method": "r²SCAN", "program": "dft", "energy_above_hull_meV_per_atom": 6, "magnetic_order": "none"}, "notes_on_the_results": {"notes": ["Every transition is moved up by 0.47 eV, which makes the least direct gap 2.08 eV, as in HSE06. That is also its band gap.", "The transition across r²SCAN's least direct gap, at Γ, is weak: its Kane energy 2|p|²/m is 0.03 eV, as a mean over polarisations (0.00 along a, 0.00 along b and 0.08 along c). The first transition at that point whose mean Kane energy is 1 eV or more lies 0.64 eV higher.", "Direct absorption that is under 1 per μm, but can still matter in a thick piece, begins at the least direct gap of 2.08 eV.", "Some polarisation reaches 1 per μm at 2.56 eV, and at 2.82 eV all of them do, a spread of 0.25 eV. By axis, it is first reached at 2.56 eV along a, 2.77 eV along b and 2.82 eV along c.", "Up to 9 eV, the mean ε₂, smoothed by 0.1 eV, has peaks of 11 at 3.9 eV and 7.6 at 6.8 eV.", "Light of 589 nm lies above the direct gap, so the index there is the real part of a complex one, which we haven't tested and which can change fast with the wavelength. The mean index rises by 0.2718 from 656 to 486 nm, for an Abbe number of 7.3, which doesn't count, since the crystal absorbs at or near those wavelengths.", "Sunlight (AM1.5G) offers 12.8 mA/cm² above the band gap of 2.08 eV, of which a film 500 nm thick on a mirror, with no reflection at its front, absorbs 5.4. With only the radiative loss of a perfect absorber with that gap, a film's efficiency would be 8.7%."]}, "run_times": {"this_property": ["HSE06 single point with band energies (16 atoms, 30 k-points, bands at 6 k-points): 77 s on 16 vCPUs (AMD EPYC).", "r²SCAN single point with independent-particle optics, 2 runs (16 atoms, 40 k-points): 83 s (1 k-point for the optics, 48 empty bands) and 27 min (91 empty bands, k·p interpolation between the k-points) on 4 vCPUs (AMD EPYC).", "Together these used 2.2 vCPU-hours."]}}